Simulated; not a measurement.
{"formula": "Mo3Mn8Ir", "space_group": "P3m1", "property": "plasma frequency and Fermi velocity", "method": {"name": "r²SCAN", "program": "The DFT code and BoltzTraP2 26.3.1", "known_error": "In our tests on 28 metals, its plasma frequencies missed the measured ones by 13% in the median and were mostly too high, most of all in the magnets Fe and FeSn, at 1.7 and 2.6 times the measured."}, "notes": ["BoltzTraP2 interpolated the bands from 1330 irreducible k-points. The sums over the Fermi surface are at 300 K, without spin–orbit coupling, averaged over magnetic domains. The plasma frequency is Drude's, unscreened. All electrons are taken to have one mean free path λ, which isn't calculated. Correlations that make electrons heavier are left out.", "These are the figures of the magnetic order that is given, and can change much with that order.", "The remaining notes are on the crystal's structure and ground state.", "r²SCAN can give a metal moments that are too large, or that the real one lacks, and can choose the wrong order."], "caution": "The crystal's structure or ground state is in some doubt; see the notes after the results.", "structure": {"cell": {"a": 4.834, "c": 7.817}, "sites": [["Mo", "1a", 0, 0, 0], ["Mo", "1a", 0, 0, 0.3515], ["Mo", "1b", "1/3", "2/3", 0.4961], ["Mn", "1c", "2/3", "1/3", 0.4253], ["Mn", "1c", "2/3", "1/3", 0.9259], ["Mn", "3d", 0.4933, 0.5067, 0.1754], ["Mn", "3d", 0.8401, 0.1599, 0.6768], ["Ir", "1b", "1/3", "2/3", 0.8577]], "relaxed_in": "r²SCAN", "starting_structure": "a calculated one from the Alexandria database"}, "values": {"plasma_frequency_eV": 1.42, "rms_fermi_velocity_1e5_m_per_s": 1.15, "resistivity_times_mean_free_path_1e-16_ohm_m2": 30.5, "lowest_plasma_frequency_eV": 0.97, "highest_plasma_frequency_eV": 1.6, "resistivity_times_mean_free_path_along_best_axis_1e-16_ohm_m2": 24.8, "resistivity_times_mean_free_path_along_worst_axis_1e-16_ohm_m2": 56.5}, "ground_state": {"method": "r²SCAN", "program": "dft", "energy_above_hull_meV_per_atom": 164, "magnetic_order": "antiferromagnetic"}, "notes_on_the_results": {"notes": ["The plasma frequency is 1.60 eV in the ab plane and 0.97 along c, with a root mean square of 1.42. On their own k-mesh, these sums have 0.77 states per eV and atom at the Fermi level.", "The resistivity times λ is 24.8 × 10⁻¹⁶ Ω m² in the ab plane and 56.5 along c, with a harmonic mean of 30.5.", "The remaining notes are on the crystal's structure and ground state.", "A non-collinear magnetic order, of which none was calculated, is likely to be lower.", "In its magnetic order, a distortion strains the crystal by up to 0.3% and shifts atoms by up to 0.05 Å, which is averaged out in the structure that is given."]}, "run_times": {"this_property": ["r²SCAN single point with band energies, 15 runs (24 atoms, 294 k-points, spin-polarised): from 2.4 min (bands at 72 k-points) to 4.8 min (bands at 266 k-points) on 16 vCPUs (AMD EPYC), summing to 54 min.", "BoltzTraP2, band interpolation and Boltzmann transport, 4 runs (24 atoms, 28 bands): from 6 s (72 irreducible k-points) to 17 s (1,330 irreducible k-points) on 4 vCPUs (AMD EPYC), summing to 37 s.", "Together these used 14 vCPU-hours."]}}